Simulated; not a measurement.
{"formula": "CdMnTeO6", "space_group": "P-31c", "property": "relaxed structure and formation energy", "method": {"name": "r²SCAN+U (U = 1.7 eV on Mn)", "program": "dft", "known_error": "On oxides and halides with a U in our tests, it missed measured formation enthalpies by 0.03 eV per atom and volumes by 1% on average. Its competing phases and elements may have used any of our builds. Put on one zero, their energies agreed within 0.13 meV per atom in nine of ten, but about one magnetic run in fifty ended in another state."}, "notes": ["A learned potential took the relaxation's first steps, and DFT finished it. No distortion of lower symmetry was looked for, except any that an order of spins or orbitals brings, so the crystal may be unstable against one.", "The values with spin–orbit coupling rest on a further run, with no atom moved and the spins started along c. All the others leave it out.", "The hull is built from a list of measured and predicted phases of these elements, in the same method. Most of those were relaxed by a learned potential and then loosely by DFT, which in a few left the potential's cell as it was.", "The energies of the metals with a U, and of O₂, F₂ and Cl₂, each have a shift that is fitted to measured formation enthalpies.", "The formation energy is relative to hcp Cd, Mn's fitted energy, trigonal Te and O₂'s fitted energy.", "Our list of phases has no other structure of this formula, so none was compared.", "In our tests on oxides, the gap in r²SCAN with a U missed measured ones by 0.5 eV on average, and was about as often too wide as too narrow.", "r²SCAN+U can choose the wrong magnetic order, or give one to a crystal that really has none."], "caution": "Some of these results are doubtful; see the notes after them.", "values": {"formation_energy_eV_per_atom": -1.53, "energy_above_hull_meV_per_atom": 0, "band_gap_eV": 2.58, "gap_is_direct": false, "least_direct_gap_eV": 2.64, "density_g_per_cm3": 6.05, "volume_Å3_per_atom": 11.92, "magnetic_order": "ferromagnetic", "kind_of_order_is_decided_in_this_method": false, "net_moment_μB_per_formula_unit": 3.0, "formation_energy_with_spin_orbit_eV_per_atom": -1.521, "band_gap_with_spin_orbit_eV": 2.58, "dimensions_of_bonding": 3, "is_polar": false, "nearest_neighbours_Å": {"Mn–O": 1.9, "Te–O": 1.93, "Cd–O": 2.32}, "neighbours": {"Cd": "6 O at 2.32 Å [CdO₆ octahedron]", "Mn": "6 O at 1.90 Å [MnO₆ octahedron, angles 81 to 95°]", "Te": "6 O at 1.93 Å [TeO₆ octahedron, angles 80 to 95°]", "O": "1 Mn at 1.90 Å, 1 Te at 1.93 Å (Mn–O–Te 99°) and 1 Cd at 2.32 Å"}, "shortest_distances_of_other_pairs_Å": {"Cd–Mn": 3.79}, "lowest_mixture_of_other_formulas": [{"formula": "CdTeO4", "space_group": "Pbcn", "share_of_atoms": 0.667, "formation_energy_eV_per_atom": -1.288, "structure_is_by_analogy": true}, {"formula": "MnO2", "space_group": "P4_2/mnm", "share_of_atoms": 0.333, "formation_energy_eV_per_atom": -1.836, "structure_is_from": "the Materials Project"}], "energy_above_that_mixture_meV_per_atom": -59}, "structure": {"cell": {"a": 5.054, "c": 9.701}, "sites": [["Cd", "2b", 0, 0, 0], ["Mn", "2c", "1/3", "2/3", 0.25], ["Te", "2d", "2/3", "1/3", 0.25], ["O", "12i", 0.0038, 0.3716, 0.1415]], "relaxed_in": "r²SCAN+U (U = 1.7 eV on Mn)", "before_relaxation": {"source": "a calculated one from the Alexandria database", "space_group": "P-31c", "cell": {"a": 5.134, "c": 9.865}, "sites": [["Cd", "2b", 0, 0, 0], ["Mn", "2c", "1/3", "2/3", 0.25], ["Te", "2d", "2/3", "1/3", 0.25], ["O", "12i", 0.0027, 0.372, 0.1413]]}}, "notes_on_the_results": {"notes": ["The lowest orders that were compared lie within 1 meV per magnetic atom of each other, so in this method the crystal would order only below about 10 K, if at all, unless other pairs of spins couple more strongly.", "Through its 6 O, Cd shares corners with 6 Mn and 6 Te. Through its 6 O, Mn shares edges with 3 Te, and corners with 6 Cd. Through its 6 O, Te shares edges with 3 Mn, and corners with 6 Cd.", "The relaxed crystal is itself among the listed phases, one from Alexandria.", "The magnetic order is undecided, since the lowest states are too close to rank with confidence.", "The gap depends on the order: in r²SCAN+U and on the same k-points, another state, with opposed spins and no net moment, has a gap that is 0.07 eV wider.", "Occupations of the d shells' natural orbitals, out of 1 for each spin, with U = 1.7 eV on Mn: Mn, majority 0.99 × 3, 0.48 × 2 and minority 0.32 × 2, 0.13 × 2, 0.11.", "The band gap is indirect, from a point near k = (0.65, −0.3, 0.33) to a point near k = (0.23, 0.23, 0.47). At their nearest, the two edges' k-points lie 0.28 Å⁻¹ apart. Both edges of the gap belong to the majority spin. The least direct gap within one spin lies at a point near k = (0.5, −0.25, 0.47). Here k is in the reciprocal axes of the conventional cell."]}, "run_times": {"relaxation_and_ground_state": ["The learned potential PET-OMat, first guess at the structure, which DFT may not use (18 atoms): 9 s on 4 vCPUs (AMD EPYC).", "r²SCAN+U single point, 4 runs (spin-polarised): from 11 s to 35 s (both of those: 18 atoms, 32 k-points, light settings) on 4 vCPUs (Intel Xeon), summing to 82 s.", "r²SCAN+U single point, 5 runs (spin-polarised): from 6 s (36 atoms, 16 k-points, light settings) to 59 s (36 atoms, 128 k-points) on 16 vCPUs, summing to 1.7 min.", "r²SCAN+U relaxation (18 atoms, 48 k-points, spin-polarised, 6 steps): 11 s on 16 vCPUs (Intel Xeon).", "r²SCAN+U single point (18 atoms, 32 k-points, light settings): 13 s on 4 vCPUs (Intel Xeon).", "r²SCAN+U single point with band energies, 3 runs (18 atoms, 256 k-points, spin-polarised): from 8 s (bands at 36 k-points) to 27 s (bands at 33 k-points) on 16 vCPUs, summing to 45 s.", "r²SCAN+U single point with band energies (18 atoms, 32 k-points, bands at 18 k-points, spin-polarised): 27 s on 4 vCPUs (Intel Xeon).", "r²SCAN+U+SOC single point with band energies (18 atoms, 32 k-points, bands at 18 k-points): 27 s on 16 vCPUs (Intel Xeon).", "Together these used 59 vCPU-minutes."]}}